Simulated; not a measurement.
{"formula": "GaAlAs2", "space_group": "P-4m2", "property": "a dopant's or impurity's charge states, levels and formation energy", "of": {"defect": "Cr on Al's site"}, "series": ["Guests on Al's site in GaAlAs2 (P-4m2)", "Cr on Al's site in different crystals"], "results": {"r²SCAN": {"method": {"name": "r²SCAN supercell at one k-point, searched from several starting structures in PBEsol, corrected for its size, and set against HSE06's band edges, with the energies of the states that are stable or nearly so from a larger supercell of 96 atoms at four k-points", "program": "VASP 6.6.1 for the supercells and the alignment of the band edges, and our DFT code for the host's permittivities, gap in HSE06 and competing phases, with our own scripts for the search, the relaxations and the size correction", "known_error": "As it's run here, against 45 measured levels of 3d metals on a site (19 in Si or Ge), this method was 0.21 eV off on average, or 17% of the gap (101% at worst), and mostly too high, where guessing mid-gap is 24% off. Any that it didn't find in the gap (8) count as at its edge. That missed our pass mark, since it often mistook the change from one guest to another. As it's run here, 30 levels of 3d metals were 0.19 eV from measured ones on average, or 22% of their mean depth, and mostly too high. Any that it didn't find in the gap (1) count as at its edge. The tests of the method as it's run here weren't blind: the calculation, and our rules for which values count, were refined after results on those cases had been seen, though nothing was fitted to them. With earlier builds and no larger supercell, a blind test passed our mark on 28 levels of Ti to Cu, nearly all in tetrahedral semiconductors, whose depths were 0.18 eV from measured ones on average (21% of the mean depth), though both in gaps of over 3.5 eV were 0.8 eV too high. Formation energies were checked only for 8 interstitial 3d metals in Si, and were 0.43 eV (16%) from measured ones on average, and mostly too low.", "formation_energies": "They are VASP's, all shifted by under 0.01 eV, which is our DFT code's difference from it on single points at a charge of 0, each with its own elements. That is because VASP's PAW files here are lighter."}, "values": {"host_band_gap_in_HSE06_eV": 1.85, "stable_charges": [1, 0, -1, -2], "transition_levels": [{"charges": "+1/0", "above_valence_band_eV": 0.48, "below_conduction_band_eV": 1.37}, {"charges": "0/-1", "above_valence_band_eV": 1.05, "below_conduction_band_eV": 0.8}, {"charges": "-1/-2", "above_valence_band_eV": 1.75, "below_conduction_band_eV": 0.1}], "formation_energy_with_fermi_level_at_valence_band_top_eV": {"+1": 0.97, "0": 1.45, "-1": 2.5, "-2": 4.25}, "formation_energy_with_fermi_level_in_mid_gap_eV": 1.45, "growth_for_these_energies": {"favours_the_defect": "most", "chemical_potentials_from_elements_at_0_K_eV": {"Cr": -0.07, "Al": -0.53}, "in_equilibrium_with": ["solid CrAs from the Materials Project", "solid AlAs from the Materials Project"]}, "unpaired_electrons": {"+1": 2, "0": 3, "-1": 4, "-2": 5}}, "bader_charges": {"method": "Bader's partition of r²SCAN's density in our DFT code, on VASP's structures and spins, in units of e. They are usually much smaller than formal charges.", "by_the_cell's_charge": {"+1": {"guest": 1.03, "atom_that_it_replaces": 2.11, "nearest_neighbours": [{"element": "As", "count": 4, "mean_charge": -1.1, "in_the_perfect_crystal": -1.45}]}, "0": {"guest": 1.02, "atom_that_it_replaces": 2.11, "nearest_neighbours": [{"element": "As", "count": 4, "mean_charge": -1.17, "in_the_perfect_crystal": -1.45}]}, "−1": {"guest": 0.93, "atom_that_it_replaces": 2.11, "nearest_neighbours": [{"element": "As", "count": 4, "mean_charge": -1.24, "in_the_perfect_crystal": -1.45}]}, "−2": {"guest": 0.76, "atom_that_it_replaces": 2.11, "nearest_neighbours": [{"element": "As", "count": 4, "mean_charge": -1.27, "in_the_perfect_crystal": -1.45}]}}}, "second_code": {"method": "Our DFT code repeated the stable states in r²SCAN as single points on VASP's structures and spins, with its own PAW files and its own energies of the elements. It then searched each for a lower electronic state, with the spin free and the atoms held. The structures, the band edges, any change in a larger supercell and any hydrogen-like estimate are taken from the first calculation, so those aren't checked.", "levels_above_valence_band": {"(+1/0)": {"VASP_eV": 0.48, "dft_eV": 0.49, "difference_as_percent_of_the_gap": 0.5}, "(0/−1)": {"VASP_eV": 1.05, "dft_eV": 1.06, "difference_as_percent_of_the_gap": 0.6}, "(−1/−2)": {"VASP_eV": 1.75, "dft_eV": 1.77, "difference_as_percent_of_the_gap": 1.2}}, "formation_energy_from_the_elements_in_mid_gap": {"VASP_eV": 1.9, "dft_eV": 1.91, "difference_as_percent": 0.2}, "search_by_charge": {"+1": "It found no state more than 0.05 eV lower.", "0": "It found no state more than 0.05 eV lower.", "−1": "It found no state more than 0.05 eV lower.", "−2": "It found no state more than 0.05 eV lower."}}}, "HSE06": {"method": {"name": "HSE06 supercell at one k-point, with the atoms relaxed from where r²SCAN left them after a search in PBEsol, and corrected for its size, with r²SCAN's changes of energy in a larger supercell of 96 atoms at four k-points", "program": "Our DFT code, after the semilocal runs in VASP 6.6.1, with our own scripts for the search, the relaxations and the size correction", "known_error": "As it's run here, against 45 measured levels of 3d metals on a site (19 in Si or Ge), this method was 0.18 eV off on average, or 16% of the gap (101% at worst), where guessing mid-gap is 24% off. Any that it didn't find in the gap (7) count as at its edge. That missed our pass mark, since it often mistook the change from one guest to another. As it's run here, 30 levels of 3d metals were 0.18 eV from measured ones on average, or 21% of their mean depth. Any that it didn't find in the gap (5) count as at its edge. The tests of the method as it's run here weren't blind: the calculation, and our rules for which values count, were refined after results on those cases had been seen, though nothing was fitted to them."}, "values": {"host_band_gap_eV": 1.85, "stable_charges": [1, 0, -1, -2], "transition_levels": [{"charges": "+1/0", "above_valence_band_eV": 0.23, "below_conduction_band_eV": 1.61}, {"charges": "0/-1", "above_valence_band_eV": 0.83, "below_conduction_band_eV": 1.02}, {"charges": "-1/-2", "above_valence_band_eV": 1.81, "below_conduction_band_eV": 0.03}], "capture_of_a_carrier": {"check_of_the_relaxation_energy": {"method": "r²SCAN in VASP, on its own structures, corrected for each cell's size", "in_the_first_supercell_at_one_k_point_eV": 0.18, "in_96_atoms_with_four_k_points_eV": 0.15}, "charge_before": 0, "captures": "electron", "zero_phonon_line_eV": 1.02, "relaxation_energy_eV": 0.18, "mean_phonon_energy_meV": 24, "huang_rhys_factor": 7.5, "classical_barrier_to_nonradiative_capture_eV": 0.98, "emission_peak_if_radiative_eV": 0.84, "emission_width_at_300_K_eV": 0.24}}}, "DD-RSH-CAM": {"method": {"name": "DD-RSH-CAM supercell at one k-point, with the atoms relaxed from where r²SCAN left them after a search in PBEsol, and corrected for its size, with r²SCAN's changes of energy in a larger supercell of 96 atoms at four k-points", "program": "Our DFT code, after the semilocal runs in VASP 6.6.1, with our own scripts for the search, the relaxations and the size correction", "known_error": "As it's run here, against 42 measured levels of 3d metals on a site (19 in Si or Ge), this method was 0.23 eV off on average, or 19% of the gap (89% at worst), where guessing mid-gap is 24% off. Any that it didn't find in the gap (7) count as at its edge. That missed our pass mark, since it often mistook the change from one guest to another. It gave no value for 3 more. As it's run here, 27 levels of 3d metals were 0.44 eV from measured ones on average, or 51% of their mean depth. We count that as a miss. Any that it didn't find in the gap (7) count as at its edge. It gave no value for 3 more, which may be the harder ones. The tests of the method as it's run here weren't blind: the calculation, and our rules for which values count, were refined after results on those cases had been seen, though nothing was fitted to them."}, "values": {"host_band_gap_eV": 2.01, "stable_charges": [1, 0, -1], "transition_levels": [{"charges": "+1/0", "above_valence_band_eV": 0.13, "below_conduction_band_eV": 1.89}, {"charges": "0/-1", "above_valence_band_eV": 0.63, "below_conduction_band_eV": 1.38}], "capture_of_a_carrier": {"check_of_the_relaxation_energy": {"method": "r²SCAN in VASP, on its own structures, corrected for each cell's size", "in_the_first_supercell_at_one_k_point_eV": 0.18, "in_96_atoms_with_four_k_points_eV": 0.15}, "charge_before": 0, "captures": "electron", "zero_phonon_line_eV": 1.38, "relaxation_energy_eV": 0.19, "mean_phonon_energy_meV": 28, "huang_rhys_factor": 6.8, "classical_barrier_to_nonradiative_capture_eV": 1.9, "emission_peak_if_radiative_eV": 1.2, "emission_width_at_300_K_eV": 0.24}}}}, "formation_energy_from_the_elements_in_mid_gap": {"about": "The guest comes from its element at 0 K, and any atom that it replaces returns to its own, so no compound limits their chemical potentials. The Fermi level is in the middle of HSE06's gap, and each method has its own lowest charge there. The elements have r²SCAN's structures and magnetic orders in each method, but for weak moments and moves worth under 0.05 eV, and any change that r²SCAN found in a larger supercell is added in each. Unless it's noted otherwise, the r²SCAN and rev-vdW-DF2 values are VASP's, shifted by our DFT code's difference from it on single points in r²SCAN. The HSE06 value comes from the same code and supercells as its levels, with no dispersion forces. The rev-vdW-DF2 value comes from single points in VASP on r²SCAN's structures and spins, at each charge within 0.5 eV of the lowest in r²SCAN. HSE06's and rev-vdW-DF2's formation energies haven't been checked against measurements. The charge in mid-gap is 0 in r²SCAN, −1 in HSE06, 0 in rev-vdW-DF2. HSE06's value rests on elemental Cr, and a hybrid is poorly suited to a magnetic metal.", "r²SCAN": {"program": "VASP, shifted towards our DFT code", "charge": 0, "energy_eV": 1.91}, "HSE06": {"program": "our DFT code", "charge": -1, "energy_eV": 1.78, "by_charge_with_fermi_level_at_valence_band_top_eV": {"+1": 1.64, "0": 1.87, "−1": 2.7, "−2": 4.51}}, "rev-vdW-DF2": {"program": "VASP, shifted towards our DFT code", "charge": 0, "energy_eV": 2.19}, "agreement": {"on_the_sign": "they agree", "spread_eV": 0.41, "spread_as_percent_of_the_mean_size": 21}}, "explaining_quantities": {"about": "These are for the first supercell, and the charges that came out stable, except those whose energy is only an estimate. Each functional relaxes from the last one's structure, and stops once it's predicted to gain under 8 meV more (16 in r²SCAN, after its first step), so distances may be a few hundredths of an Å off its own minimum, or still the last one's. One k-point can split bonds that should be equal, by as much as 6% for a soft centre in a narrow gap, and so a splitting of that size doesn't show a real distortion. A guest's move off its site may be false too. Orbitals are Kohn–Sham ones at the supercell's one k-point, which misses the band edges, and count from that functional's own valence-band top with no correction for the cell's charge, so they aren't transition levels. The nearest atoms needn't all be bonded.", "host_band_edges_on_r²SCAN's_structure_with_the_mean_potentials_aligned": {"r²SCAN": {"valence_band_top_eV": 0.0, "conduction_band_bottom_eV": 1.45}, "HSE06": {"valence_band_top_eV": -0.2, "conduction_band_bottom_eV": 1.65}}, "host_static_permittivity_in_r²SCAN_principal_values": [11.8, 11.8, 11.8], "r²SCAN": {"moments_and_shares": "within VASP's atomic spheres", "nearest_atoms_of_the_replaced_atom_Å": {"As": [2.45, 2.45, 2.46, 2.45]}, "by_charge": {"+1": {"nearest_atoms_Å": {"As": [2.42, 2.42, 2.43, 2.43]}, "guest_off_its_site_Å": 0.04, "largest_move_of_a_host_atom_Å": 0.06, "the_cell's_moment_μB": 2, "moment_on_the_guest_μB": 2.61, "highest_filled_orbital": {"eV": -0.25, "percent_on_the_guest": 5}, "lowest_empty_orbital": {"eV": 0.54, "percent_on_the_guest": 55}}, "0": {"nearest_atoms_Å": {"As": [2.45, 2.45, 2.46, 2.46]}, "guest_off_its_site_Å": 0.09, "largest_move_of_a_host_atom_Å": 0.1, "the_cell's_moment_μB": 3, "moment_on_the_guest_μB": 2.93, "highest_filled_orbital": {"eV": 0.25, "percent_on_the_guest": 50}, "lowest_empty_orbital": {"eV": 0.86, "percent_on_the_guest": 58}}, "-1": {"nearest_atoms_Å": {"As": [2.47, 2.47, 2.49, 2.5]}, "guest_off_its_site_Å": 0.02, "largest_move_of_a_host_atom_Å": 0.07, "the_cell's_moment_μB": 4, "moment_on_the_guest_μB": 3.27, "highest_filled_orbital": {"eV": 0.8, "percent_on_the_guest": 62}, "lowest_empty_orbital": {"eV": 1.21, "percent_on_the_guest": 63}}, "-2": {"nearest_atoms_Å": {"As": [2.48, 2.49, 2.49, 2.49]}, "guest_off_its_site_Å": 0.01, "largest_move_of_a_host_atom_Å": 0.06, "the_cell's_moment_μB": 5, "moment_on_the_guest_μB": 3.51, "highest_filled_orbital": {"eV": 1.31, "percent_on_the_guest": 66}, "lowest_empty_orbital": {"eV": 2.18, "percent_on_the_guest": 3}}}}, "HSE06": {"moments_and_shares": "Hirshfeld's and Voronoi's, in our DFT code", "nearest_atoms_of_the_replaced_atom_Å": {"As": [2.45, 2.45, 2.46, 2.45]}, "by_charge": {"+1": {"nearest_atoms_Å": {"As": [2.44, 2.44, 2.45, 2.45]}, "guest_off_its_site_Å": 0.04, "largest_move_of_a_host_atom_Å": 0.05, "the_cell's_moment_μB": 2, "moment_on_the_guest_μB": 3.11, "highest_filled_orbital": {"eV": -0.27, "percent_on_the_guest": 2}, "lowest_empty_orbital": {"eV": 0.83, "percent_on_the_guest": 29}}, "0": {"nearest_atoms_Å": {"As": [2.46, 2.46, 2.47, 2.47]}, "guest_off_its_site_Å": 0.09, "largest_move_of_a_host_atom_Å": 0.12, "the_cell's_moment_μB": 3, "moment_on_the_guest_μB": 3.34, "highest_filled_orbital": {"eV": -0.09, "percent_on_the_guest": 23}, "lowest_empty_orbital": {"eV": 1.2, "percent_on_the_guest": 40}}, "-1": {"nearest_atoms_Å": {"As": [2.48, 2.48, 2.51, 2.52]}, "guest_off_its_site_Å": 0.02, "largest_move_of_a_host_atom_Å": 0.08, "the_cell's_moment_μB": 4, "moment_on_the_guest_μB": 3.69, "highest_filled_orbital": {"eV": 0.36, "percent_on_the_guest": 32}, "lowest_empty_orbital": {"eV": 1.86, "percent_on_the_guest": 51}}, "-2": {"nearest_atoms_Å": {"As": [2.5, 2.5, 2.5, 2.5]}, "guest_off_its_site_Å": 0.01, "largest_move_of_a_host_atom_Å": 0.07, "the_cell's_moment_μB": 5, "moment_on_the_guest_μB": 4.13, "highest_filled_orbital": {"eV": 1.12, "percent_on_the_guest": 47}, "lowest_empty_orbital": {"eV": 2.55, "percent_on_the_guest": 1}}}}, "DD-RSH-CAM": {"moments_and_shares": "Hirshfeld's and Voronoi's, in our DFT code", "nearest_atoms_of_the_replaced_atom_Å": {"As": [2.45, 2.45, 2.45, 2.45]}, "by_charge": {"+1": {"nearest_atoms_Å": {"As": [2.46, 2.47, 2.49, 2.49]}, "guest_off_its_site_Å": 0.08, "largest_move_of_a_host_atom_Å": 0.09, "the_cell's_moment_μB": 2, "moment_on_the_guest_μB": 3.44, "highest_filled_orbital": {"eV": -0.24, "percent_on_the_guest": 2}, "lowest_empty_orbital": {"eV": 0.71, "percent_on_the_guest": 14}}, "0": {"nearest_atoms_Å": {"As": [2.48, 2.49, 2.5, 2.5]}, "guest_off_its_site_Å": 0.1, "largest_move_of_a_host_atom_Å": 0.14, "the_cell's_moment_μB": 3, "moment_on_the_guest_μB": 3.53, "highest_filled_orbital": {"eV": -0.19, "percent_on_the_guest": 2}, "lowest_empty_orbital": {"eV": 1.07, "percent_on_the_guest": 29}}, "-1": {"nearest_atoms_Å": {"As": [2.51, 2.51, 2.55, 2.55]}, "guest_off_its_site_Å": 0.03, "largest_move_of_a_host_atom_Å": 0.12, "the_cell's_moment_μB": 4, "moment_on_the_guest_μB": 3.76, "highest_filled_orbital": {"eV": 0.1, "percent_on_the_guest": 18}, "lowest_empty_orbital": {"eV": 2.37, "percent_on_the_guest": 37}}}}}, "structure": {"host": {"relaxed_in": "r²SCAN", "relaxed_by": "our DFT code", "cell": {"a": 4.014, "c": 5.669}, "sites": [["Ga", "1a", 0, 0, 0], ["Al", "1c", 0.5, 0.5, 0.5], ["As", "2g", 0, 0.5, 0.2507]], "starting_structure": "an ordered model of a disordered alloy, made by putting other elements into a structure from the Materials Project or the Crystallography Open Database and relaxing it with the learned potential PET-OMat"}, "defect_in_r²SCAN": {"supercell_vectors_Å": [[-4.014, -8.028, -5.669], [4.014, -8.028, 5.669], [-8.028, 4.014, 5.669]], "the_16_nearest_atoms_from_the_guest_by_charge_Å": {"+1": [["As", 1.95, -0.01, -1.43], ["As", -1.96, -0.01, -1.41], ["As", -0.02, 2.0, 1.37], ["As", -0.01, -2.01, 1.36], ["Ga", 2.02, 1.98, 2.79], ["Ga", 2.02, -2.0, 2.79], ["Al", 4.0, -0.02, -0.02], ["Ga", -2.04, 1.99, 2.81], ["Ga", -2.04, -2.01, 2.81], ["Al", -4.02, -0.01, -0.01], ["Al", 0.01, 4.03, -0.06], ["Ga", 1.97, -2.04, -2.87], ["Ga", -1.99, 2.02, -2.87], ["Ga", 1.99, 2.02, -2.88], ["Al", -0.01, -4.04, -0.07], ["Ga", -1.99, -2.03, -2.88]], "0": [["As", 2.1, -0.02, -1.26], ["As", -2.09, 0.0, -1.28], ["As", 0.01, 1.96, 1.47], ["As", 0.02, -1.98, 1.47], ["Ga", 2.02, 1.99, -2.71], ["Ga", -2.01, -2.0, -2.73], ["Ga", 2.02, -2.01, -2.72], ["Ga", -2.02, 2.0, -2.73], ["Al", -0.01, 4.0, 0.08], ["Al", 0.02, -4.01, 0.07], ["Ga", -2.0, 1.99, 2.9], ["Ga", -2.0, -2.0, 2.9], ["Ga", 2.02, 1.99, 2.9], ["Ga", 2.02, -2.01, 2.9], ["Al", -4.09, 0.0, 0.09], ["Al", 4.11, -0.02, 0.1]], "-1": [["As", 0.0, 1.97, 1.48], ["As", 0.01, -1.97, 1.48], ["As", -2.04, 0.0, -1.43], ["As", 2.05, -0.01, -1.42], ["Al", 0.0, 3.95, 0.03], ["Al", 0.01, -3.96, 0.03], ["Ga", -2.02, -1.99, -2.83], ["Ga", 2.03, 1.97, -2.84], ["Al", -4.01, -0.01, -0.02], ["Ga", -2.04, 1.98, -2.83], ["Al", 4.01, 0.0, 0.0], ["Ga", 2.04, -1.99, -2.84], ["Ga", -1.99, -2.02, 2.87], ["Ga", -1.99, 2.02, 2.87], ["Ga", 2.0, 2.02, 2.87], ["Ga", 2.0, -2.03, 2.88]], "-2": [["As", 2.03, -0.01, -1.43], ["As", 0.0, 2.02, 1.45], ["As", -2.03, -0.02, -1.44], ["As", 0.0, -2.02, 1.45], ["Al", -0.02, 3.97, 0.04], ["Al", -0.01, -3.98, 0.05], ["Al", 3.99, 0.01, -0.02], ["Al", -4.0, -0.01, -0.04], ["Ga", 2.03, 1.96, -2.84], ["Ga", -2.05, 1.95, -2.83], ["Ga", -1.97, 2.03, 2.84], ["Ga", 2.04, -1.98, -2.83], ["Ga", -2.05, -1.99, -2.83], ["Ga", -1.98, -2.04, 2.85], ["Ga", 1.96, -2.05, 2.85], ["Ga", 1.96, 2.05, 2.85]]}}}, "notes": {"on all the methods": ["Charges from +3 to −3 were calculated, in a supercell of 48 atoms whose images lie 10.6 Å apart. There, at one mean-value k-point, away from Γ, VASP relaxed 54 defect structures with PBEsol, and then, with r²SCAN, the best at each charge that the defect held. A relaxation stops, often at its first step in the second functional, once it is predicted to gain under 4 meV more in the first or 8 meV in the second (16 after its first step), and that gain is counted. One that runs out of steps may have up to 50 meV left. The size correction (after Kumagai and Oba) uses a static permittivity of 11.8. Of the structures in PBEsol, 16 began from random distortions, at charges of +1, 0, −1 and −2. Where PBEsol left other forms near the best there, the lowest few were relaxed in r²SCAN too. That stage found no clearly lower state that is counted.", "Only the nearest neighbours are listed, so longer bonds may be left out.", "Every value leaves out spin–orbit coupling, which in r²SCAN narrows the host's gap by 0.10 eV (7%).", "The host was relaxed with its symmetry kept. On a coarser k-mesh that both codes took, VASP's gap with the supercell's PAW files differs from our DFT code's in HSE06 by −0.003 eV (−0.2%), and in DD-RSH-CAM by −0.003 eV (−0.2%).", "DD-RSH-CAM's share of exact exchange comes from the electronic permittivity in r²SCAN, and wasn't made self-consistent. Fitted to the screening in the random-phase approximation on r²SCAN's bands, its inverse range is 1.20 Å⁻¹.", "The search can still miss a lower structure. In 91 settled defects of a random sample, twelve further random starting structures at each charge that they held lowered the least energy at some Fermi level by over 0.1 eV in 11, in r²SCAN's first supercell. The median of those falls was 0.4 eV (17% of the gap), and the largest 1.9 eV. Counting unstable charges too, 27 of 424 states fell by over 0.1 eV. This record's values include no such further random structures.", "To scale any error here, 0.1 eV is 5.4% of this crystal's gap in HSE06. The tests and other runs of ours that the methods' notes cite mostly used earlier builds of the programs."], "on r²SCAN": ["Aligned by the mean electrostatic potential, HSE06's valence-band top lies 0.20 eV below r²SCAN's, and its conduction-band bottom 0.19 eV above r²SCAN's, whose gap is 1.45 eV with the supercell's settings. Unless it is said below, a deep level stays put while those edges move, so its depth changes by that edge's shift.", "With r²SCAN, VASP also relaxed the states that are stable or nearly so in a larger supercell, of 96 atoms whose images lie 13.9 Å apart, and corrected them likewise. That changed their energies by +0.10 eV at +1, +0.12 eV at 0, +0.06 eV at −1 and −0.03 eV at −2. In that cell they and the perfect crystal were last relaxed with four k-points in place of one, which by itself changed their energies by up to 0.07 eV. The results include those changes, while the structures and the relaxation that follows a capture are the first cell's. Any other charge takes the change of the nearest one that was repeated. Counting from the valence-band top, the first cell alone gave (+1/0) at 0.45 eV; (0/−1) at 1.11 eV; (−1/−2) at 1.83 eV. A still larger cell might move the formation energy by up to as much again, either way.", "At a charge of +1, with two unpaired electrons and 80% of the atoms' spin on one Cr, it has 4 As at 2.42 Å, where Al had 4 As at 2.45 Å. At a charge of 0, with three unpaired electrons and 87% of the atoms' spin on one Cr, it has 4 As at 2.45 Å, where Al had 4 As at 2.45 Å. At a charge of −1, with four unpaired electrons and 90% of the atoms' spin on one Cr, it has 4 As at 2.47 to 2.50 Å, where Al had 4 As at 2.45 Å. At a charge of −2, with five unpaired electrons and 89% of the atoms' spin on one Cr, it has 4 As at 2.49 Å, where Al had 4 As at 2.45 Å.", "These energies put the crystal 4 meV per atom above its competing phases of other formulas, which is within the functional's error, so it is taken as level with them, which narrows the chemical potentials' range or fixes them.", "The atoms then move, by 2.6 amu^½ Å in mass-weighted distance, and give 0.14 eV to phonons, so the emission peaks at 0.91 eV. Of that relaxation, 0.03 eV is the correction for the cell's size, mostly for the ions' polarisation beyond it. The motion and its forces are only those within the cell. By the forces that set off that motion, the phonons' mean energy is 22 meV, and so the Huang–Rhys factor is 6.1. That makes the band 0.13 eV wide at half its height in the cold, and 0.20 eV at 300 K. The two states' parabolas cross 1.5 eV up, which is the classical barrier to capture without light. Any error in HSE06's gap passes into these energies. Stiff modes rule the phonons' mean energy, so the Huang–Rhys factor is a lower bound. This isn't the light of a transition within Cr's own d or f shells, which wasn't calculated. In our tests of an earlier version of this method in GaN, emission peaks were 0.15 to 0.9 eV too low, or 4 to 26% of its gap.", "Where Cr has a partly filled d or f shell, its levels are less sure, since r²SCAN misplaces such a shell. That near the conduction-band bottom, and at so high a charge, (−1/−2) may not lie in the gap at all, given the error of the correction for the cell's size.", "No formation energy is given at a charge of +3, where the spin that lay lowest in PBEsol had some of its charge in a band, so that the one that was kept may be an excited state.", "The level (−1/−2) lies inside r²SCAN's own conduction band, and would leave the gap if it moved with that edge to HSE06's.", "The chemical potentials rest on energies at 0 K in r²SCAN, by our DFT code, of the elements, the host and any competing phases, each relaxed within its symmetry and searched for lower magnetic states in small cells. Those phases were picked from lists of known and predicted crystals by earlier calculations and learned potentials' estimates, so one may have been missed. Unmeasured cells that seem to be only the host with a little of the guest weren't counted.", "The formation energy depends only on the difference between the two chemical potentials, and other pairs may give the same."], "on HSE06": ["Our DFT code then relaxed the perfect cell and six of the defect's structures in HSE06, on the same lattice. The perfect cell's atoms hardly moved. The valence-band top and the gap of 1.85 eV are HSE06's by our DFT code for the crystal's own cell, whose atoms were relaxed likewise, but on a k-mesh and with its symmetry kept. That hardly changed the gap.", "At each structure's end our DFT code searched for a lower electronic state, with the net spin free. The atoms were held in that search, so it can miss a state that is lower only once they have moved. At a charge of +3 it found a state 0.97 eV lower, with a net moment of 2.0 μB, which isn't counted, since a carrier is in a band or a wide orbital there, which gains too much by exchange with itself in so small a cell.", "With r²SCAN, VASP also relaxed the states that are stable or nearly so in a larger supercell, of 96 atoms whose images lie 13.9 Å apart, and corrected them likewise. That changed their energies by +0.10 eV at +1, +0.12 eV at 0, +0.06 eV at −1 and −0.03 eV at −2. In that cell they and the perfect crystal were last relaxed with four k-points in place of one, which by itself changed their energies by up to 0.07 eV. HSE06 wasn't run in that cell, and its energies at those charges are given the same changes. Any other charge takes the change of the nearest one that was repeated.", "As the Fermi level rises through the gap, the defect's charge goes from +1 to 0, then −1, then −2. (+1/0) lies 0.23 eV above the valence-band top and 1.61 eV below the conduction-band bottom. (0/−1) lies 0.83 eV above the valence-band top and 1.02 eV below the conduction-band bottom. (−1/−2) lies 1.81 eV above the valence-band top and 0.03 eV below the conduction-band bottom.", "At a charge of +1, with two unpaired electrons and 74% of the atoms' spin on one Cr, it has 4 As at 2.44 Å, where Al had 4 As at 2.45 Å. At a charge of 0, with three unpaired electrons and 88% of the atoms' spin on one Cr, it has 4 As at 2.47 Å, where Al had 4 As at 2.45 Å. At a charge of −1, with four unpaired electrons and 92% of the atoms' spin on one Cr, it has 4 As at 2.48 to 2.52 Å, where Al had 4 As at 2.45 Å. At a charge of −2, with five unpaired electrons and 83% of the atoms' spin on one Cr, it has 4 As at 2.50 Å, where Al had 4 As at 2.45 Å.", "The defect's own relaxation in HSE06 gained 0.02 eV at +3, 0.01 eV at +1, 0.00 eV at 0, 0.01 eV at −1 and 0.01 eV at −2.", "At a charge of 0 the defect can capture an electron from the conduction-band bottom, which frees 1.02 eV. The atoms then move, by 2.8 amu^½ Å in mass-weighted distance, and give 0.18 eV to phonons, so the emission peaks at 0.84 eV. Of that relaxation, 0.03 eV is the correction for the cell's size, mostly for the ions' polarisation beyond it. The motion and its forces are only those within the cell. By the forces that set off that motion, the phonons' mean energy is 24 meV, and so the Huang–Rhys factor is 7.5. That makes the band 0.16 eV wide at half its height in the cold, and 0.24 eV at 300 K. The two states' parabolas cross 0.98 eV up, which is the classical barrier to capture without light. Any error in HSE06's gap passes into these energies. Stiff modes rule the phonons' mean energy, so the Huang–Rhys factor is a lower bound. This isn't the light of a transition within Cr's own d or f shells, which wasn't calculated. This hybrid's light, as it's calculated here, wasn't checked against measurement.", "Where Cr has a partly filled d or f shell, its levels are less sure, since its starting structures and spins come from semilocal functionals, and a hybrid too can misplace such a shell. That near the conduction-band bottom, and at so high a charge, (−1/−2) may not lie in the gap at all, given the error of the correction for the cell's size."], "on DD-RSH-CAM": ["Our DFT code then relaxed the perfect cell and six of the defect's structures in DD-RSH-CAM, on the same lattice. The perfect cell's atoms moved by up to 0.01 Å, which gained 0.01 eV, and the defect's structures were given the same moves beforehand. The valence-band top and the gap of 2.01 eV are DD-RSH-CAM's by our DFT code for the crystal's own cell, whose atoms were relaxed likewise, but on a k-mesh and with its symmetry kept. That narrowed the gap by 0.01 eV. DD-RSH-CAM's share of exact exchange falls from 100% at short range to 10% at long range, which is the inverse of the crystal's electronic permittivity, and is half way between at 0.4 Å.", "At each structure's end our DFT code searched for a lower electronic state, with the net spin free. The atoms were held in that search, so it can miss a state that is lower only once they have moved. For the states that count it found none more than 0.03 eV lower.", "With r²SCAN, VASP also relaxed the states that are stable or nearly so in a larger supercell, of 96 atoms whose images lie 13.9 Å apart, and corrected them likewise. That changed their energies by +0.10 eV at +1, +0.12 eV at 0, +0.06 eV at −1 and −0.03 eV at −2. In that cell they and the perfect crystal were last relaxed with four k-points in place of one, which by itself changed their energies by up to 0.07 eV. DD-RSH-CAM wasn't run in that cell, and its energies at those charges are given the same changes. Any other charge takes the change of the nearest one that was repeated.", "As the Fermi level rises through the gap, the defect's charge goes from +1 to 0, then −1. (+1/0) lies 0.13 eV above the valence-band top and 1.89 eV below the conduction-band bottom. (0/−1) lies 0.63 eV above the valence-band top and 1.38 eV below the conduction-band bottom.", "That puts (+1/0) 1.37 eV, (0/−1) 0.80 eV and (−1/−2) 0.10 eV below HSE06's conduction-band bottom.", "At a charge of +1, with two unpaired electrons and 71% of the atoms' spin on one Cr, it has 4 As at 2.46 to 2.49 Å, where Al had 4 As at 2.45 Å. At a charge of 0, with three unpaired electrons and 86% of the atoms' spin on one Cr, it has 4 As at 2.49 Å, where Al had 4 As at 2.45 Å. At a charge of −1, with four unpaired electrons and 93% of the atoms' spin on one Cr, it has 4 As at 2.51 to 2.55 Å, where Al had 4 As at 2.45 Å.", "In DD-RSH-CAM some of the charge is in a band at a charge of +3, so that state is left out.", "The defect's own relaxation in DD-RSH-CAM gained 0.09 eV at +1, 0.04 eV at 0, 0.05 eV at −1 and 0.02 eV at −2.", "At a charge of 0 the defect can capture an electron from the conduction-band bottom, which frees 1.38 eV. The atoms then move, by 2.9 amu^½ Å in mass-weighted distance, and give 0.19 eV to phonons, so the emission peaks at 1.20 eV. Of that relaxation, 0.03 eV is the correction for the cell's size, mostly for the ions' polarisation beyond it. The motion and its forces are only those within the cell. By the forces that set off that motion, the phonons' mean energy is 28 meV, and so the Huang–Rhys factor is 6.8. That makes the band 0.17 eV wide at half its height in the cold, and 0.24 eV at 300 K. The two states' parabolas cross 1.9 eV up, which is the classical barrier to capture without light. Any error in DD-RSH-CAM's gap passes into these energies. Stiff modes rule the phonons' mean energy, so the Huang–Rhys factor is a lower bound. This isn't the light of a transition within Cr's own d or f shells, which wasn't calculated. This hybrid's light, as it's calculated here, wasn't checked against measurement.", "Where Cr has a partly filled d or f shell, its levels are less sure, since its starting structures and spins come from semilocal functionals, and a hybrid too can misplace such a shell."]}, "run_times": ["HSE06 single point, with a search for lower states, in our DFT code, 2 runs (48 atoms): 212 to 564 s each on 8 vCPUs (AMD EPYC).", "HSE06 relaxation, with a search for lower states, in our DFT code, 7 runs (48 atoms): 198 to 2,246 s each on 8 vCPUs (AMD EPYC, Intel Xeon).", "HSE06 band edges of the host in our DFT code, 2 runs (4 atoms): 8 to 16 s each on 16 vCPUs (Intel Xeon).", "HSE06 relaxation of the host's own cell in our DFT code (4 atoms): 9 s on 8 vCPUs (AMD EPYC).", "DD-RSH-CAM single point, with a search for lower states, in our DFT code, 2 runs (48 atoms): 738 to 1,761 s each on 8 vCPUs (AMD EPYC, Intel Xeon).", "DD-RSH-CAM relaxation, with a search for lower states, in our DFT code, 7 runs (48 atoms): 225 to 2,816 s each on 8 vCPUs (AMD EPYC, Intel Xeon).", "DD-RSH-CAM band edges of the host in our DFT code, 2 runs (4 atoms): 8 to 19 s each on 16 vCPUs (AMD EPYC, Intel Xeon).", "DD-RSH-CAM relaxation of the host's own cell in our DFT code (4 atoms): 11 s on 8 vCPUs (AMD EPYC).", "HSE06 single point of a reference in our DFT code, 2 runs (1 to 2 atoms): 7 to 29 s each on 8 vCPUs (AMD EPYC).", "r²SCAN single point, with a search for lower states, in our DFT code, 5 runs (48 atoms): 91 to 144 s each on 8 vCPUs (AMD EPYC, Intel Xeon).", "r²SCAN single point of a reference in our DFT code, 2 runs (1 to 2 atoms): 4 to 8 s each on 8 vCPUs (AMD EPYC)."]}